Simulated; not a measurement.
{"formula": "TbAl3", "space_group": "R-3m", "property": "relaxed structure and formation energy", "method": {"name": "r²SCAN", "program": "our DFT code", "known_error": "On compounds of trivalent lanthanides with 4f in the core in our tests, it missed measured volumes by 1.5% and five formation enthalpies by 0.1 eV per atom on average. Its competing phases and elements may have used one too. Put on one zero, their energies agreed within 0.13 meV per atom in nine of ten, but about one magnetic run in fifty ended in another state."}, "notes": ["A learned potential took the relaxation's first steps, and DFT finished it. No distortion of lower symmetry was looked for, except any that an order of spins or orbitals brings, so the crystal may be unstable against one.", "The hull is built from a list of measured and predicted phases of these elements, in the same method. Most of those were relaxed by a learned potential and then loosely by DFT, which in a few left the potential's cell as it was.", "The states at the Fermi level are averaged over about 0.1 eV.", "A label such as Tb1 counts that element's sites, in the structure's order.", "The formation energy is relative to hcp Tb (taken without spin, though weak 5d moments would lower it by about 20 meV per atom) and fcc Al.", "The relaxed crystal is itself among the listed phases, one from the Materials Project.", "Tb is calculated as trivalent, with its 4f electrons held in the core, so their moment and levels are left out. Its PAW file is pslibrary's, regenerated with an added f projector that was set by agreement with VASP.", "Holding 4f in the core leaves false steps in formation energy from one lanthanide to the next. The energy above the hull mostly cancels these steps. A frozen 4f shell overstates the lanthanides' contraction. In our r²SCAN tests against measured cells, insulators' volumes were typically 2% too large with Pr or Nd and 1 to 2% too small with Dy to Tm, against 0.5% too large with Y, La or Lu."], "caution": "Some of these results are doubtful; see the notes after them.", "values": {"formation_energy_eV_per_atom": -0.478, "energy_above_hull_meV_per_atom": 8, "band_gap_eV": 0.0, "states_at_fermi_level_per_eV_per_atom": 0.31, "unenhanced_sommerfeld_coefficient_mJ_per_K2_per_mol_of_atoms": 0.72, "density_g_per_cm3": 5.13, "volume_Å3_per_atom": 19.41, "magnetic_order_without_4f_moments": "none", "dimensions_of_bonding": 3, "is_polar": false, "nearest_neighbours_Å": {"Al–Al": 2.7, "Tb–Al": 3.02}, "neighbours": {"Tb1": "12 Al (6 at 3.07 and 6 at 3.10 Å) [cuboctahedron]", "Tb2": "12 Al (3 at 3.02, 3 at 3.03 and 6 at 3.11 Å) [anticuboctahedron]", "Al1": "8 Al (4 at 2.86 and 4 at 3.10 Å) and 4 Tb (2 at 3.02 and 2 at 3.10 Å) [cuboctahedron]", "Al2": "6 Al (2 at 2.70, 2 at 2.84 and 2 at 2.86 Å) and 4 Tb (1 at 3.03, 1 at 3.07 and 2 at 3.11 Å)"}, "lowest_mixture_of_other_formulas": [{"formula": "TbAl4", "space_group": "Imma", "share_of_atoms": 0.625, "formation_energy_eV_per_atom": -0.375, "structure_is_from": "the Materials Project"}, {"formula": "TbAl2", "space_group": "Fd-3m", "share_of_atoms": 0.375, "formation_energy_eV_per_atom": -0.593, "structure_is_from": "the Materials Project"}], "energy_above_that_mixture_meV_per_atom": -21}, "measured": ["Measured on TbAl3 (hexagonal): density 5.124 g/cm³ (X-ray density)."], "structure": {"cell": {"a": 6.197, "c": 21.013}, "sites": [["Tb", "3a", 0, 0, 0], ["Tb", "6c", 0, 0, 0.2174], ["Al", "9e", 0.5, 0, 0], ["Al", "18h", 0.1452, 0.8548, 0.5565]], "relaxed_in": "r²SCAN", "before_relaxation": {"source": "a calculated one from the Materials Project", "space_group": "R-3m", "cell": {"a": 6.203, "c": 20.974}, "sites": [["Tb", "3a", 0, 0, 0], ["Tb", "6c", 0, 0, 0.2173], ["Al", "9e", 0.5, 0, 0], ["Al", "18h", 0.1447, 0.8553, 0.5564]]}}, "notes_on_the_results": {"notes": ["The crystal lies 8 meV per atom above another structure of this formula, one from the Materials Project in space group P6_3/mmc. That structure has a formation energy of −0.485 eV per atom and 19.6 Å³ per atom, and is listed with 8 atoms in its primitive cell. On its own mesh of k-points, that structure's gap is zero in r²SCAN.", "No moments survive from a start with parallel spins."]}, "run_times": {"relaxation_and_ground_state": ["Our DFT code, r²SCAN single point, 4 runs (12 atoms): from 7 s (196 k-points, light settings) to 17 s (196 k-points, spin-polarised, light settings) on 4 vCPUs (AMD EPYC), summing to 48 s.", "Our DFT code, r²SCAN relaxation, 2 runs (12 atoms, 5 steps): 8 s (196 k-points) and 9 s (448 k-points) on 16 vCPUs (AMD EPYC).", "Our DFT code, r²SCAN single point with band energies (12 atoms, 200 k-points, bands at 162 k-points): 10 s on 16 vCPUs (AMD EPYC).", "Together these used 10 vCPU-minutes."]}}